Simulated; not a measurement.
{"material": "amorphous Nb₀.₇La₀.₃O₂.₂ on 4H-SiC", "family": "amorphous insulators on GaN and silicon carbide", "design": {"channel": "4H-SiC", "host": "Nb", "guest": "La", "share": 0.3, "nitrogen": 0}, "what": "one cell of amorphous Nb₀.₇La₀.₃O₂.₂", "formula": "La9Nb21O66", "method": "Quenched from the melt with the learned potential PET-MAD, which also gave the vibrations, and relaxed with its cell in r²SCAN (our DFT code). The gap with vibrations is from one snapshot, so its difference from the gap at rest is noisy. A gap is at Γ. It passes over one filled level for every 20 anions, and up to as many empty ones that are spread over fewer than ten atoms. Our DFT code is version 0.2.0, and VASP is version 6.6.1, in our patched build r10. PET-MAD gives forces in two ways, as the gradient of its energy and by a quicker direct prediction, which needn't agree with it. This cell was quenched with the gradient, and the glasses in the method's own check against measurements with the direct forces. The optical permittivity is from r²SCAN in VASP.", "check_against_measurements": {"summary": "Barriers for holes were compared with 18 photoemission values from three groups, mostly of simple oxides on GaN. A change of insulator within one group's values was 0.63 eV off, against 1.03 eV for predicting no change, but among the metal oxides alone it was hardly better than predicting no change. Barriers for electrons failed the same check (1.6 eV off, no better than no change), and oxynitrides, the interface's own dipole and the other properties are unchecked.", "properties": {"barrier for holes": {"bar": "missed, with an error in a change of 0.63 eV, where 0.5 was allowed and predicting no change gives 1.03", "least_change_taken_as_resolved": "0.65 eV"}}, "failed": {"barrier for electrons": "an error in a change of 1.63 eV, against a bar of 0.50 and 1.60 for predicting no change"}}, "known_limit": "Against 12 measured cases on GaN and SiC, ten of this method's conduction edges were within about 0.8 eV, as often high as low. MgO's was about 3 eV too low, and that of an oxide of Al and Ti 1.5 eV too high. So a change in the barrier for electrons between insulators was no better than predicting none.", "caveats": ["By our own rule, a cell is partly crystallised if its cations' strongest Bragg peak is over half a perfect crystal's. Glassy ones have 0.15 to 0.4 of it, and some lie between.", "The hybrid's gaps of these glasses can miss those of real films by about 2 eV either way. Silica's is 9.9 eV against a measured 8.9 (Afanas'ev and Stesmans, 2000), and MgO's barriers on GaN are 2.3 eV for holes and 0.1 for electrons, against a measured 1.2 and 2.8 (Supardan and colleagues, 2019)."], "quench_ps": 13.8, "partly_crystallised": false, "density_g_cm3": 4.798, "optical_permittivity_zz": 4.128, "gap_ev": {"r2scan": 3.409, "hse06": 4.44, "dielectric_dependent_pbe0": 5.136, "dielectric_dependent_pbe0_with_vibrations": 4.834}, "cations": {"La": {"anions_around": 7.222, "median_bond_angstrom": 2.486}, "Nb": {"anions_around": 5.571, "median_bond_angstrom": 1.955}}, "largest_force_left_ev_angstrom": 0.036, "structure_from_learned_potential": {"lattice_angstrom": [[11.582, 0.0, 0.0], [0.0, 11.582, 0.0], [0.0, 0.0, 11.582]], "sites_fractional": [["O", 0.1731, 0.502, 0.0311], ["La", 0.3687, 0.6455, 0.0017], ["O", 0.9886, 0.7165, 0.4981], ["O", 0.2079, 0.6124, 0.4337], ["Nb", 0.406, 0.2073, 0.5526], ["O", 0.0844, 0.2845, 0.9875], ["O", 0.9425, 0.4558, 0.5221], ["Nb", 0.336, 0.6695, 0.3107], ["O", 0.2565, 0.2566, 0.2302], ["O", 0.8329, 0.734, 0.2755], ["O", 0.9249, 0.2887, 0.6935], ["O", 0.719, 0.3632, 0.17], ["O", 0.5016, 0.9591, 0.4937], ["O", 0.4673, 0.0593, 0.9945], ["La", 0.3461, 0.8875, 0.5814], ["Nb", 0.6558, 0.5851, 0.9555], ["O", 0.6776, 0.7736, 0.6275], ["O", 0.7456, 0.1389, 0.9555], ["Nb", 0.8638, 0.7778, 0.1306], ["O", 0.7014, 0.8911, 0.8262], ["O", 0.3334, 0.3453, 0.929], ["O", 0.3323, 0.3462, 0.459], ["Nb", 0.7725, 0.4414, 0.5044], ["Nb", 0.1711, 0.3816, 0.9061], ["Nb", 0.8247, 0.0717, 0.0739], ["O", 0.7537, 0.4629, 0.9385], ["O", 0.5237, 0.1809, 0.4578], ["O", 0.6689, 0.3869, 0.3833], ["O", 0.8204, 0.2574, 0.4469], ["O", 0.1723, 0.3003, 0.7529], ["O", 0.5378, 0.5307, 0.0527], ["O", 0.4341, 0.124, 0.6841], ["Nb", 0.4545, 0.3668, 0.8173], ["La", 0.7709, 0.3116, 0.8219], ["O", 0.4828, 0.3742, 0.238], ["Nb", 0.1131, 0.0914, 0.4913], ["O", 0.0785, 0.0845, 0.3438], ["O", 0.4344, 0.5629, 0.3892], ["Nb", 0.3732, 0.9898, 0.096], ["O", 0.343, 0.7974, 0.3996], ["O", 0.0547, 0.4759, 0.8187], ["O", 0.1742, 0.7065, 0.9116], ["O", 0.4781, 0.8922, 0.7438], ["O", 0.0978, 0.9202, 0.7777], ["Nb", 0.0537, 0.5781, 0.4623], ["O", 0.1346, 0.9273, 0.5381], ["O", 0.3362, 0.8493, 0.0329], ["O", 0.5307, 0.7083, 0.8985], ["Nb", 0.5621, 0.7561, 0.7383], ["Nb", 0.1063, 0.581, 0.1608], ["Nb", 0.8112, 0.129, 0.5509], ["O", 0.9628, 0.0759, 0.5687], ["O", 0.1309, 0.5079, 0.6068], ["O", 0.6391, 0.1329, 0.2566], ["O", 0.7377, 0.0218, 0.4612], ["La", 0.0882, 0.1765, 0.1615], ["Nb", 0.0522, 0.8374, 0.6559], ["O", 0.9952, 0.8649, 0.1511], ["La", 0.6033, 0.5387, 0.2471], ["O", 0.1928, 0.7294, 0.6616], ["Nb", 0.0599, 0.3546, 0.6495], ["La", 0.7812, 0.7984, 0.4633], ["O", 0.7305, 0.671, 0.0692], ["O", 0.263, 0.5062, 0.2394], ["Nb", 0.5674, 0.0003, 0.3575], ["La", 0.5761, 0.0557, 0.8209], ["O", 0.5325, 0.4992, 0.8244], ["La", 0.1064, 0.8868, 0.9906], ["Nb", 0.1397, 0.6219, 0.7828], ["Nb", 0.3396, 0.373, 0.2955], ["O", 0.44, 0.9936, 0.2472], ["O", 0.1992, 0.7078, 0.1839], ["O", 0.2796, 0.5313, 0.7964], ["O", 0.711, 0.4133, 0.6427], ["Nb", 0.7306, 0.2603, 0.2817], ["O", 0.1016, 0.2574, 0.5276], ["O", 0.5689, 0.2638, 0.846], ["Nb", 0.8234, 0.7937, 0.7992], ["O", 0.6376, 0.8669, 0.3263], ["O", 0.8649, 0.1759, 0.2015], ["O", 0.7706, 0.9245, 0.1078], ["O", 0.4202, 0.3527, 0.6578], ["La", 0.3451, 0.5321, 0.5777], ["O", 0.7279, 0.1431, 0.6842], ["O", 0.9722, 0.061, 0.021], ["O", 0.4492, 0.692, 0.6437], ["O", 0.9894, 0.6987, 0.7459], ["O", 0.2211, 0.0453, 0.0845], ["O", 0.8881, 0.87, 0.6572], ["O", 0.0317, 0.5306, 0.3036], ["O", 0.9771, 0.6424, 0.0942], ["O", 0.4426, 0.6841, 0.1927], ["O", 0.9042, 0.8147, 0.9343], ["O", 0.7414, 0.5888, 0.4574], ["O", 0.7291, 0.6619, 0.8103], ["O", 0.2805, 0.1019, 0.5067]]}, "structure_after_r2scan": {"lattice_angstrom": [[11.422, 0.026, 0.016], [0.026, 11.709, -0.207], [0.016, -0.207, 11.02]], "sites_fractional": [["O", 0.1569, 0.4819, 0.0365], ["La", 0.3521, 0.631, 0.0148], ["O", 1.0, 0.7244, 0.4902], ["O", 0.2217, 0.6048, 0.4265], ["Nb", 0.4321, 0.2045, 0.5345], ["O", 0.0724, 0.2689, 0.9555], ["O", 0.9466, 0.461, 0.5079], ["Nb", 0.3482, 0.6806, 0.3146], ["O", 0.2643, 0.2707, 0.1686], ["O", 0.788, 0.6944, 0.2729], ["O", 0.9297, 0.2802, 0.6705], ["O", 0.7399, 0.388, 0.1831], ["O", 0.4831, 0.0258, 0.5083], ["O", 0.4546, 0.0601, 0.992], ["La", 0.3442, 0.8986, 0.5826], ["Nb", 0.6319, 0.5633, 0.9233], ["O", 0.6694, 0.8065, 0.6346], ["O", 0.7564, 0.1208, 0.9778], ["Nb", 0.8339, 0.7436, 0.122], ["O", 0.6866, 0.8866, 0.8547], ["O", 0.3368, 0.333, 0.9062], ["O", 0.3531, 0.3086, 0.4179], ["Nb", 0.7699, 0.4526, 0.519], ["Nb", 0.1715, 0.3736, 0.8957], ["Nb", 0.8091, 0.0656, 0.1212], ["O", 0.7565, 0.4678, 0.922], ["O", 0.5662, 0.201, 0.4393], ["O", 0.6521, 0.4184, 0.395], ["O", 0.7994, 0.2705, 0.445], ["O", 0.1799, 0.3082, 0.724], ["O", 0.5339, 0.5164, 0.0461], ["O", 0.4622, 0.1768, 0.7067], ["Nb", 0.4687, 0.3343, 0.7983], ["La", 0.8123, 0.2987, 0.849], ["O", 0.5339, 0.2939, 0.2181], ["Nb", 0.1224, 0.0918, 0.4826], ["O", 0.1142, 0.0682, 0.3244], ["O", 0.4582, 0.6035, 0.4122], ["Nb", 0.362, 0.9916, 0.0983], ["O", 0.3312, 0.8199, 0.3918], ["O", 0.0394, 0.4634, 0.8107], ["O", 0.1254, 0.6833, 0.9476], ["O", 0.4672, 0.9158, 0.7582], ["O", 0.0905, 0.9174, 0.8003], ["Nb", 0.0607, 0.5836, 0.4525], ["O", 0.1344, 0.9337, 0.5503], ["O", 0.3173, 0.8494, 0.0365], ["O", 0.5093, 0.6996, 0.8937], ["Nb", 0.5509, 0.7787, 0.7508], ["Nb", 0.069, 0.6033, 0.1286], ["Nb", 0.8129, 0.145, 0.5504], ["O", 0.9637, 0.0817, 0.5451], ["O", 0.1326, 0.5124, 0.6027], ["O", 0.6695, 0.1037, 0.2408], ["O", 0.7385, 0.0279, 0.4664], ["La", 0.0761, 0.198, 0.1621], ["Nb", 0.0532, 0.838, 0.664], ["O", 0.0072, 0.7659, 0.1581], ["La", 0.6125, 0.5696, 0.2449], ["O", 0.1835, 0.7275, 0.6811], ["Nb", 0.0604, 0.3567, 0.6213], ["La", 0.7809, 0.8043, 0.4661], ["O", 0.7006, 0.6732, 0.0492], ["O", 0.3668, 0.4926, 0.2244], ["Nb", 0.5732, 0.0157, 0.3603], ["La", 0.5921, 0.0659, 0.8359], ["O", 0.5193, 0.4876, 0.7983], ["La", 0.0961, 0.8882, 0.0151], ["Nb", 0.1129, 0.6132, 0.7921], ["Nb", 0.3803, 0.3416, 0.2534], ["O", 0.4401, 0.0136, 0.2525], ["O", 0.2201, 0.6725, 0.1857], ["O", 0.2618, 0.5372, 0.8115], ["O", 0.728, 0.4083, 0.6656], ["Nb", 0.6967, 0.282, 0.2834], ["O", 0.0996, 0.2612, 0.4877], ["O", 0.5969, 0.2768, 0.8734], ["Nb", 0.8106, 0.7933, 0.7995], ["O", 0.6126, 0.868, 0.356], ["O", 0.8592, 0.1996, 0.2139], ["O", 0.7915, 0.9041, 0.1543], ["O", 0.4363, 0.359, 0.6226], ["La", 0.3573, 0.5426, 0.5895], ["O", 0.7427, 0.1474, 0.7011], ["O", 0.9687, 0.0426, 0.0807], ["O", 0.4393, 0.7183, 0.6429], ["O", 0.971, 0.6957, 0.7428], ["O", 0.2117, 0.0505, 0.088], ["O", 0.8864, 0.8763, 0.6655], ["O", 0.0372, 0.5414, 0.2852], ["O", 0.9195, 0.5916, 0.0686], ["O", 0.4582, 0.702, 0.192], ["O", 0.8898, 0.8068, 0.9458], ["O", 0.749, 0.6053, 0.5059], ["O", 0.7126, 0.6649, 0.7946], ["O", 0.2821, 0.1132, 0.5327]]}, "run_times": ["r²SCAN and HSE06 on the channel's crystal in our DFT code (8 atoms): 8 s on 16 vCPUs (Intel Xeon).", "melt and quench of the insulator on the channel with PET-MAD, 10 runs (276 atoms): 1,242 to 2,063 s each on 16 vCPUs (AMD EPYC).", "r²SCAN relaxation of the stack in our DFT code, 10 runs (372 atoms): 257 to 844 s each on 16 vCPUs (AMD EPYC, Intel Xeon).", "melt, quench and vibrations of the glass with PET-MAD, on its energy's gradient, 6 runs (96 atoms): 3,297 to 3,760 s each on 4 vCPUs (AMD EPYC).", "r²SCAN relaxation of the glass in our DFT code, 6 runs (96 atoms): 187 to 594 s each on 16 vCPUs (AMD EPYC).", "levels of the glass in our DFT code, once with HSE06 and twice with dielectric-dependent PBE0, 6 runs (96 atoms): 246 to 633 s each on 16 vCPUs (AMD EPYC, Intel Xeon)."]}